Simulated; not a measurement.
{"formula": "Mg3InGaO6", "space_group": "R3m", "property": "refractive index and optical absorption", "method": {"name": "r²SCAN by independent particles, moved to HSE06's gap, without excitons, local fields, phonons or spin–orbit coupling", "program": "dft", "known_error": "In our tests on 54 crystals with direct gaps over 1.2 eV, it missed the refractive index measured below the gap by 3% on average, while Abbe numbers were about a quarter too high, and absorption near the edge was often only half the measured."}, "notes": ["The onsets share the error of HSE06's gap. In our tests on 31 oxides and halides of Zn, Cd, Ga, In, Ge, Sn or Sb, HSE06's gap was nearly always narrower than the measured one, by 0.55 eV on average.", "The remaining notes are on the crystal's structure and ground state.", "The gap in r²SCAN is typically 20 to 30% too narrow, by our tests."], "structure": {"cell": {"a": 3.319, "c": 40.596}, "sites": [["Mg", "3a", 0, 0, 0], ["Mg", "3a", 0, 0, 0.1208], ["Mg", "3a", 0, 0, 0.5169], ["In", "3a", 0, 0, 0.2584], ["Ga", "3a", 0, 0, 0.3941], ["O", "3a", 0, 0, 0.0612], ["O", "3a", 0, 0, 0.1692], ["O", "3a", 0, 0, 0.3467], ["O", "3a", 0, 0, 0.4418], ["O", "3a", 0, 0, 0.5654], ["O", "3a", 0, 0, 0.9519]], "relaxed_in": "r²SCAN", "starting_structure": "a calculated one, made by putting other elements into a structure from the Materials Project or the Crystallography Open Database and relaxing it with the learned potential PET-OMat"}, "values": {"refractive_index_at_long_wavelengths": 1.77, "electronic_permittivity": 3.14, "refractive_index_at_589_nm": 1.8, "refractive_index_at_589_nm_by_polarisation": {"across c": 1.81, "along c": 1.79}, "birefringence_at_long_wavelengths": 0.025, "birefringence_at_589_nm": 0.025, "abbe_number": 35, "onset_of_direct_absorption_at_1_per_μm_eV": 4.3, "onset_above_band_gap_eV": 0.5, "onset_of_direct_absorption_at_10_per_μm_eV": 5.14, "direct_absorption_at_589_nm_per_μm": 0, "efficiency_of_an_ideal_solar_cell_0.5_μm_thick_by_direct_absorption_percent": 0.0}, "ground_state": {"method": "r²SCAN", "program": "dft", "energy_above_hull_meV_per_atom": 52, "magnetic_order": "none"}, "notes_on_the_results": {"notes": ["Every transition is moved up by 0.96 eV, which makes the least direct gap 3.89 eV, as in HSE06. The band gap in HSE06 is 3.79 eV, and without phonons nothing is absorbed between the two.", "The transition across r²SCAN's least direct gap, at Γ, is forbidden or nearly so: its Kane energy 2|p|²/m is under 0.01 eV. The first transition at that point whose mean Kane energy is 1 eV or more lies 0.41 eV higher.", "Direct absorption that is under 1 per μm, but can still matter in a thick piece, begins at the least direct gap of 3.89 eV.", "The polarisations' onsets lie close together: their spread, from where one reaches 1 per μm to where all do, is 0.04 eV.", "Up to 11 eV, the mean ε₂, smoothed by 0.1 eV, has a peak of 3.2 at 10.4 eV."]}, "run_times": {"this_property": ["HSE06 single point with band energies (11 atoms, 100 k-points, bands at 2 k-points): 22 s on 16 vCPUs (AMD EPYC).", "r²SCAN single point with independent-particle optics (11 atoms, 169 k-points, 77 bands, k·p interpolation between the k-points): 39 s on 4 vCPUs (AMD EPYC).", "r²SCAN single point with independent-particle optics (11 atoms, 169 k-points, 1 k-point for the optics, 17 empty bands): 16 s on 4 vCPUs (AMD EPYC).", "Together these used 9.5 vCPU-minutes."]}}